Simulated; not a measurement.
{"formula": "AgH3F4", "space_group": "R-3c", "property": "orbital make-up of the electronic states", "method": {"name": "r²SCAN, with Löwdin's projections of the states", "program": "our DFT code", "known_error": "In our tests on 61 crystals, our DFT code and VASP agreed within 0.05 eV on a centre and 1 point on a share nine times in ten, but another choice of orbitals often changes a share by 10 to 60% of itself, and typically moves a centre by 0.1 eV, or by 0.3 for an early metal's d and 0.7 for a metal's p."}, "notes": ["Our DFT code projects the states on free atoms' orbitals, made orthogonal by Löwdin's method, and our own script averages over energy, so counts and shares are approximate.", "A shell's centre is the mean energy of the middle 80% of its filled states, over all its element's atoms, and its marks are the means around their 10% and 90% points. Its count includes its share of the bonds, so a formally empty shell has one too.", "What a shell has below the lowest energy that is counted, as in the 2s bands of N, O and F, is left out, so its count can be short.", "Energies are from the valence-band top, and states are counted down to −12 eV. A shell may have gaps between its marks, so its centre is a mean and needn't be a level. Weight in a distant band can pull a mark far out, and the centre too.", "The shares of the highest filled and the lowest empty state are means over any states that are degenerate with them. Those within 0.3 eV can differ, since a flatter band nearby can outweigh that state.", "The remaining notes are on the crystal's structure and ground state.", "r²SCAN puts Cu's and Ag's filled d levels too high, so such a compound's gap is typically 1 to 2 eV too narrow, and can close."], "caution": "Some of these results are doubtful; see the notes after them.", "values": {"filled_shells": {"Ag 4d": {"electrons_per_atom": 10.0, "centre_eV": -0.57, "lower_mark_eV": -1.6, "upper_mark_eV": -0.1}, "H 1s": {"electrons_per_atom": 0.3, "centre_eV": -7.84, "lower_mark_eV": -8.2, "upper_mark_eV": -6.4}, "F 2p": {"electrons_per_atom": 5.6, "centre_eV": -4.42, "lower_mark_eV": -7.8, "upper_mark_eV": -3.2}}, "shares_within_0.3_eV_of_the_valence_band_top_percent": {"Ag 4d": 87, "F 2p": 13, "the rest": 1}, "shares_within_0.3_eV_of_the_conduction_band_bottom_percent": {"H 1s": 12, "F 2p": 1, "the rest": 86}, "shares_of_the_highest_filled_state_percent": {"Ag 4d": 84, "F 2p": 16}, "shares_of_the_lowest_empty_state_percent": {"H 1s": 12, "the rest": 88}}, "structure": {"cell": {"a": 7.092, "c": 10.974}, "sites": [["Ag", "6b", 0, 0, 0], ["H", "18e", 0.1983, 0, 0.25], ["F", "6a", 0, 0, 0.25], ["F", "18e", 0.3374, 0, 0.25]], "relaxed_in": "r²SCAN", "starting_structure": "a calculated one, made by putting other elements into a structure from the Materials Project or the Crystallography Open Database and relaxing it with the learned potential PET-OMat"}, "ground_state": {"method": "r²SCAN", "program": "our DFT code", "energy_above_hull_meV_per_atom": 0, "magnetic_order": "none"}, "notes_on_the_results": {"notes": ["The rest of the states lies in shells that aren't named, such as most elements' outer s, or in no orbital, as between the atoms. At the conduction-band bottom it is so large that the named shells are a poor description. Most metals' empty p shells aren't projected on, so their neighbours' counts and shares take in part of that weight.", "The remaining notes are on the crystal's structure and ground state.", "The crystal's relaxation moved far from the starting structure."]}, "run_times": {"this_property": ["Our DFT code, r²SCAN single point with density of states (16 atoms, 5×5×5 k-mesh, 11×11×11 k-mesh for the density of states): 15 s on 16 vCPUs (Intel Xeon)."]}}